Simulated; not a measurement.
{"formula": "ScZr2Si2", "space_group": "P4/mbm", "property": "relaxed structure and formation energy", "method": {"name": "r²SCAN", "program": "dft", "known_error": "On alloys and other crystals with few anions or none in our tests, it missed measured formation enthalpies by 0.05 eV per atom and volumes by 1.5% on average. Its competing phases and elements may have used any of our builds. Put on one zero, their energies agreed within 0.13 meV per atom in nine of ten, but about one magnetic run in fifty ended in another state."}, "notes": ["A learned potential took the relaxation's first steps, and DFT finished it. No distortion of lower symmetry was looked for, except any that an order of spins or orbitals brings, so the crystal may be unstable against one.", "The hull is built from a list of measured and predicted phases of these elements, in the same method. Most of those were relaxed by a learned potential and then loosely by DFT, which in a few left the potential's cell as it was.", "In our tests the cohesive energies of 22 transition metals missed by 0.4 eV per atom on average, and a compound carries its elements' errors in proportion.", "The states at the Fermi level are averaged over about 0.1 eV.", "The formation energy is relative to hcp Sc (ferromagnetic in r²SCAN, unlike the real metal; the moments lower that metal by about 40 meV per Sc atom), ω-Zr (lower in r²SCAN than its usual form) and diamond Si.", "Our list of phases has no other structure of this formula, so none was compared."], "caution": "Some of these results are doubtful; see the notes after them.", "structure": {"cell": {"a": 7.08, "c": 3.751}, "sites": [["Sc", "2a", 0, 0, 0], ["Zr", "4h", 0.1708, 0.6708, 0.5], ["Si", "4g", 0.3765, 0.8765, 0]], "relaxed_in": "r²SCAN", "before_relaxation": {"source": "a calculated one from the Alexandria database", "space_group": "P4/mbm", "cell": {"a": 7.096, "c": 3.737}, "sites": [["Sc", "2a", 0, 0, 0], ["Zr", "4h", 0.1713, 0.6713, 0.5], ["Si", "4g", 0.3769, 0.8769, 0]]}}, "values": {"formation_energy_eV_per_atom": -0.874, "energy_above_hull_meV_per_atom": 21, "cohesive_energy_eV_per_atom": 5.82, "band_gap_eV": 0.0, "states_at_fermi_level_per_eV_per_atom": 0.66, "unenhanced_sommerfeld_coefficient_mJ_per_K2_per_mol_of_atoms": 1.55, "density_g_per_cm3": 5.01, "volume_Å3_per_atom": 18.8, "magnetic_order": "ferromagnetic", "kind_of_order_is_decided_in_this_method": false, "net_moment_μB_per_formula_unit": 0.82, "dimensions_of_bonding": 3, "is_polar": false, "nearest_neighbours_Å": {"Si–Si": 2.47, "Zr–Si": 2.79, "Sc–Si": 2.81}, "neighbours": {"Sc": "4 Si at 2.81 Å and 8 Zr at 3.23 Å [distorted cuboctahedron]", "Zr": "6 Si (2 at 2.79 and 4 at 2.82 Å), 4 Sc at 3.23 Å and 7 Zr (1 at 3.42, 4 at 3.71 and 2 at 3.75 Å)", "Si": "1 Si at 2.47 Å, 6 Zr (2 at 2.79 and 4 at 2.82 Å) and 2 Sc at 2.81 Å"}, "shortest_distances_of_other_pairs_Å": {"Sc–Sc": 3.75}, "lowest_mixture_of_other_formulas": [{"formula": "Zr3Si2", "space_group": "P4/mbm", "share_of_atoms": 0.6, "formation_energy_eV_per_atom": -0.928, "structure_is_from": "the Materials Project"}, {"formula": "Sc5Si3", "space_group": "P6_3/mcm", "share_of_atoms": 0.32, "formation_energy_eV_per_atom": -0.81, "structure_is_from": "the Materials Project"}, {"formula": "ZrSi", "space_group": "Cmcm", "share_of_atoms": 0.08, "formation_energy_eV_per_atom": -0.98, "structure_is_from": "the Materials Project"}], "energy_above_that_mixture_meV_per_atom": 21}, "notes_on_the_results": {"notes": ["The relaxed crystal is itself among the listed phases, one from Alexandria.", "The magnetic order is undecided, since a rougher run with opposed spins, which are slight within the atomic spheres, ended near or below parallel spins and wasn't followed up. DFT often gives a metal weak moments that the real one lacks, so this one's may not be real."]}, "run_times": {"relaxation_and_ground_state": ["The learned potential PET-MAD, first guess at the structure, which DFT may not use (10 atoms): 10 s on 4 vCPUs (AMD EPYC).", "r²SCAN single point, 8 runs (10 atoms): from 8 s (224 k-points, light settings) to 27 s (450 k-points, spin-polarised) on 4 vCPUs (AMD EPYC), summing to 2.1 min.", "r²SCAN single point, 6 runs (20 atoms, spin-polarised, light settings): from 13 s (128 k-points) to 31 s (112 k-points) on 16 vCPUs (AMD EPYC), summing to 2.3 min.", "r²SCAN relaxation (10 atoms, 192 k-points, spin-polarised, 4 steps): 11 s on 16 vCPUs (AMD EPYC).", "r²SCAN relaxation (10 atoms, 192 k-points, 5 steps): 15 s on 4 vCPUs (AMD EPYC).", "r²SCAN single point with band energies (10 atoms, 450 k-points, bands at 138 k-points, spin-polarised): 12 s on 16 vCPUs (AMD EPYC).", "Together these used 53 vCPU-minutes."]}}